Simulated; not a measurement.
{"formula": "La6IrAg2", "space_group": "P2_1/c", "property": "relaxed structure and formation energy", "method": {"name": "r²SCAN", "program": "dft", "known_error": "On alloys and other crystals with few anions or none in our tests, it missed measured formation enthalpies by 0.05 eV per atom and volumes by 1.5% on average. Its competing phases and elements may have used any of our builds. Put on one zero, their energies agreed within 0.13 meV per atom in nine of ten, but about one magnetic run in fifty ended in another state."}, "notes": ["The values with spin–orbit coupling rest on a further run, with no atom moved and the spins started along c. All the others leave it out.", "The hull is built from a list of measured and predicted phases of these elements, in the same method. Most of those were relaxed by a learned potential and then loosely by DFT, which in a few left the potential's cell as it was.", "In our tests the cohesive energies of 22 transition metals missed by 0.4 eV per atom on average, and a compound carries its elements' errors in proportion.", "The states at the Fermi level are averaged over about 0.1 eV.", "A label such as La1 counts that element's sites, in the structure's order.", "The formation energy is relative to double hcp La, fcc Ir and fcc Ag.", "Our list of phases has no other structure of this formula, so none was compared."], "caution": "Some of these results are doubtful; see the notes after them.", "values": {"formation_energy_eV_per_atom": -0.316, "energy_above_hull_meV_per_atom": 56, "cohesive_energy_eV_per_atom": 4.37, "band_gap_eV": 0.0, "states_at_fermi_level_per_eV_per_atom": 1.05, "unenhanced_sommerfeld_coefficient_mJ_per_K2_per_mol_of_atoms": 2.48, "density_g_per_cm3": 6.92, "volume_Å3_per_atom": 33.08, "magnetic_order": "ferromagnetic", "kind_of_order_is_decided_in_this_method": false, "net_moment_μB_per_formula_unit": 1.12, "formation_energy_with_spin_orbit_eV_per_atom": -0.309, "band_gap_with_spin_orbit_eV": 0.0, "states_at_fermi_level_with_spin_orbit_per_eV_per_atom": 1.08, "dimensions_of_bonding": 3, "is_polar": false, "nearest_neighbours_Å": {"La–Ir": 2.81, "La–Ag": 3.13}, "neighbours": {"La1": "1 Ir at 2.88 Å, 2 Ag at 3.16 and 3.18 Å and 10 La at 3.86 to 4.20 Å", "La2": "1 Ir at 2.85 Å, 3 Ag (1 at 3.22, 1 at 3.23 and 1 at 4.00 Å) and 10 La at 3.86 to 4.14 Å", "La3": "1 Ir at 2.81 Å, 3 Ag (1 at 3.13, 1 at 3.23 and 1 at 3.61 Å) and 10 La at 3.86 to 4.14 Å", "Ir": "6 La (2 at 2.81, 2 at 2.85 and 2 at 2.88 Å) [octahedron]", "Ag": "8 La at 3.13 to 4.00 Å"}, "lowest_mixture_of_other_formulas": [{"formula": "La5IrAg2", "space_group": "Pnma", "share_of_atoms": 0.889, "formation_energy_eV_per_atom": -0.418, "structure_is_by_analogy": true}, {"formula": "La", "share_of_atoms": 0.111}], "energy_above_that_mixture_meV_per_atom": 56}, "structure": {"cell": {"a": 7.079, "b": 7.767, "c": 12.645, "beta": 121.09}, "sites": [["La", "4e", 0.1161, 0.0287, 0.2536], ["La", "4e", 0.2342, 0.6826, 0.0585], ["La", "4e", 0.3793, 0.1926, 0.0604], ["Ir", "2a", 0, 0, 0], ["Ag", "4e", 0.3229, 0.1032, 0.7651]], "relaxed_in": "r²SCAN", "before_relaxation": {"source": "a calculated one from the Alexandria database", "space_group": "P2_1/c", "cell": {"a": 6.956, "b": 7.822, "c": 12.565, "beta": 120.38}, "sites": [["La", "4e", 0.1171, 0.0323, 0.2535], ["La", "4e", 0.2263, 0.6782, 0.0572], ["La", "4e", 0.3822, 0.1957, 0.0579], ["Ir", "2a", 0, 0, 0], ["Ag", "4e", 0.3308, 0.104, 0.7663]]}}, "notes_on_the_results": {"notes": ["DFT reaches this structure both by itself and after a learned potential has taken the relaxation's first steps. No distortion of lower symmetry was looked for, except any that an order of spins or orbitals brings, so the crystal may be unstable against one.", "The magnetic order is undecided, since the lowest states are too close to rank with confidence. DFT often gives a metal weak moments that the real one lacks, so this one's may not be real."]}, "run_times": {"relaxation_and_ground_state": ["The learned potential PET-MAD, first guess at the structure, which DFT may not use (18 atoms): 17 s on 4 vCPUs (AMD EPYC).", "r²SCAN single point, 15 runs (18 atoms): from 15 s (60 k-points, light settings) to 3.6 min (168 k-points, spin-polarised) on 16 vCPUs, summing to 20 min.", "r²SCAN relaxation, 3 runs (18 atoms): from 68 s (72 k-points, 7 steps) to 5.1 min (72 k-points, spin-polarised, 7 steps) on 16 vCPUs (Intel Xeon), summing to 7.8 min.", "r²SCAN single point with band energies (18 atoms, 168 k-points, bands at 136 k-points, spin-polarised): 4.0 min on 16 vCPUs (AMD EPYC).", "r²SCAN single point with density of states (18 atoms, 36 k-points, 288-point k-mesh for the density of states, spin-polarised): 2.0 min on 16 vCPUs (Intel Xeon).", "r²SCAN+SOC single point with density of states (18 atoms, 36 k-points, 288-point k-mesh for the density of states): 8.3 min on 16 vCPUs (Intel Xeon).", "Together these used 11 vCPU-hours."]}}